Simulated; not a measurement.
{"formula": "KV5Te8", "space_group": "C2/m", "property": "electric field gradients and quadrupole couplings", "method": {"name": "r²SCAN+rVV10", "program": "dft", "known_error": "In our tests on 74 crystals, none a known magnet or with a U, 83 quadrupole couplings lay typically 10% from the measured ones, but small ones can be far off, and in four salts with nearly degenerate d orbitals Fe's Mössbauer splittings were mostly 1.6 to 3 times too large."}, "notes": ["The gradients are for atoms at rest. Vzz is the tensor's principal value of largest size. A coupling is the size of eQVzz/h, for the isotope's tabulated quadrupole moment Q (Stone, IAEA, INDC(NDS)-0833, 2021). A site's number counts its element's sites in the structure's order.", "Spin–orbit coupling is left out, which can move the gradients at and beside Te. In our tests it moved some heavy elements' by next to nothing, and Bi's in Bi₂Se₃ by over half.", "At K, Te1, Te2, Te3 and Te4, a coarser mesh of k-points may change the gradient by up to a quarter, or by 0.04 × 10²¹ V/m² where it is small.", "The gradients are those of the magnetic state, whose order, uneven filling of the orbitals or slight distortion can give a site a gradient or an asymmetry that the structure's symmetry forbids. Where it makes a site's atoms differ, the largest is given. An NQR line leaves out the hyperfine field of that order, which would split it.", "The remaining notes are on the crystal's structure and ground state.", "r²SCAN+rVV10 can give a metal moments that are too large, or that the real one lacks, and can choose the wrong order.", "r²SCAN's large moments on V made several metals' volumes over 5% too large in our tests."], "caution": "Some of these results are doubtful; see the notes after them.", "values": {"sites": {"K": {"Vzz_1e21_V_per_m2": 1.16, "asymmetry": 0.14, "isotope": "39K", "quadrupole_coupling_size_MHz": 1.7, "highest_NQR_line_MHz": 0.851}, "V1": {"Vzz_1e21_V_per_m2": -2.87, "asymmetry": 0.15, "Vzz_axis": "at 69° to its shortest bond (to Te)", "isotope": "51V", "quadrupole_coupling_size_MHz": 3.61, "highest_NQR_line_MHz": 0.772}, "V2": {"Vzz_1e21_V_per_m2": -2.24, "asymmetry": 0.86, "Vzz_axis": "at 81° to its shortest bond (to Te)", "isotope": "51V", "quadrupole_coupling_size_MHz": 2.81, "highest_NQR_line_MHz": 0.555}, "V3": {"Vzz_1e21_V_per_m2": -3.5, "asymmetry": 0.85, "Vzz_axis": "along a", "isotope": "51V", "quadrupole_coupling_size_MHz": 4.4, "highest_NQR_line_MHz": 0.87}, "Te1": {"Vzz_1e21_V_per_m2": -10.7, "asymmetry": 0.0}, "Te2": {"Vzz_1e21_V_per_m2": -5.11, "asymmetry": 0.59}, "Te3": {"Vzz_1e21_V_per_m2": -10.6, "asymmetry": 0.54}, "Te4": {"Vzz_1e21_V_per_m2": 15.0, "asymmetry": 0.82}}}, "structure": {"cell": {"a": 19.941, "b": 3.936, "c": 9.685, "beta": 103.83}, "sites": [["K", "2a", 0, 0, 0], ["V", "2d", 0, 0.5, 0.5], ["V", "4i", 0.1516, 0, 0.4968], ["V", "4i", 0.2052, 0, 0.8322], ["Te", "4i", 0.0693, 0, 0.6769], ["Te", "4i", 0.2595, 0, 0.3479], ["Te", "4i", 0.3352, 0, 0.0057], ["Te", "4i", 0.4123, 0, 0.6798]], "relaxed_in": "r²SCAN+rVV10", "starting_structure": "a calculated one, made by putting other elements into a structure from the Materials Project or the Crystallography Open Database and relaxing it with the learned potential PET-OMat"}, "ground_state": {"method": "r²SCAN+rVV10", "program": "dft", "energy_above_hull_meV_per_atom": 9, "magnetic_order": "ferromagnetic"}, "notes_on_the_results": {"notes": ["By Löwdin's projections, V1's d orbitals hold 3.84 electrons, and dxy + dx²−y² − (dxz + dyz)/2 − dz² is −0.15, with z along the axis of Vzz; V2's d orbitals hold 3.84 electrons, and dxy + dx²−y² − (dxz + dyz)/2 − dz² is −0.11, with z along the axis of Vzz; V3's d orbitals hold 3.80 electrons, and dxy + dx²−y² − (dxz + dyz)/2 − dz² is −0.22, with z along the axis of Vzz. These counts move charge from anions to cations, so they compare only between sites with like neighbours, and to about 0.03 electron. A positive imbalance makes Vzz more positive, but uneven p orbitals, which aren't counted, often outweigh it.", "Where the asymmetry is near 1, Vzz's sign and axis say little."]}, "run_times": {"this_property": ["r²SCAN+rVV10 single point with electric field gradients, 2 runs (14 atoms, spin-polarised): 2.3 min (648 k-points) and 2.7 min (240 k-points) on 16 vCPUs.", "r²SCAN+rVV10 single point (14 atoms, 480 k-points, spin-polarised): 6.3 min on 16 vCPUs (Intel Xeon).", "Together these used 3.0 vCPU-hours."]}}